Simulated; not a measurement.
{"formula": "KZn4(BO3)3", "space_group": "P2/c", "property": "the gap and the moments in a hybrid functional", "method": {"name": "a hybrid functional, starting from the crystal as relaxed in r²SCAN", "program": "dft", "settings": {"hybrid": "B3LYP"}, "run_in": "B3LYP", "as_run": ["The DFT code calculated the crystal as relaxed in r²SCAN, with no atom moved, in B3LYP, which has 20% exact exchange at every range, with parameters fitted to molecules."], "in_general": "Bands and any moments are made self-consistent in the hybrid from the ground state's magnetic order, with atoms held and without spin–orbit coupling. The less a crystal screens, the more exact exchange it needs. In our tests against 125 nonmagnetic solids' measured gaps, HSE06 was mostly nearer where PBE0 gave under 5 eV, which averaged 0.5 too wide. PBE0 was nearer above. Beyond 6.5 eV both fell short. The DFT code gives the levels and the moments, and our own scripts find the band edges among them."}, "notes": ["The DFT code calculated the crystal as relaxed in r²SCAN, with no atom moved, in B3LYP, which has 20% exact exchange at every range, with parameters fitted to molecules."], "structure": {"cell": {"a": 6.891, "b": 4.99, "c": 12.508, "beta": 92.81}, "sites": [["K", "2e", 0, 0.2012, 0.25], ["Zn", "4g", 0.208, 0.337, 0.5601], ["Zn", "4g", 0.4881, 0.1515, 0.1231], ["B", "2f", 0.5, 0.6557, 0.25], ["B", "4g", 0.1868, 0.1507, 0.9502], ["O", "2f", 0.5, 0.3793, 0.25], ["O", "4g", 0.039, 0.2497, 0.8882], ["O", "4g", 0.2576, 0.1091, 0.4337], ["O", "4g", 0.2742, 0.2943, 0.0347], ["O", "4g", 0.4072, 0.2066, 0.6674]], "relaxed_in": "r²SCAN", "starting_structure": "a measured one from the Crystallography Open Database"}, "values": {"band_gap_by_B3LYP_in_eV": 5.05}, "notes_on_the_results": {"notes": ["Band gap (B3LYP): 5.05 eV, indirect, from the zone-boundary point k = (0.5, 0.5, 0) to Γ. The least direct gap is 5.09 eV, at Γ. r²SCAN's own gap is 3.43 eV, from the zone-boundary point k = (0.5, 0.5, −0.5) to Γ, and its least direct gap is 3.45 eV. Here k is in the reciprocal axes of the conventional cell."]}, "run_times": {"this_calculation": ["B3LYP single point with band energies (34 atoms, 18 k-points, bands at 6 k-points): 64 s on 16 vCPUs (Intel Xeon)."]}}